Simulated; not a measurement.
{"series": "GaN with 1 X on cation sites and 1 O on anion sites, in a cell of 48 formula units, stress-free", "what_changes": "the element X", "about": "These values are gathered from the members' own records, and the series may have further members that aren't given here. A pair of members is compared in the methods that have both. The methods disagree on it if two put it in opposite orders, each by more than any stated margin, and it's otherwise too close to tell if one is within that margin. Signs are counted likewise. A percentage is null where the mean size is within the margin. Agreement between methods doesn't show that they're right.", "quantities": [{"quantity": "the rock salt phase's energy over the wurtzite phase's, in meV per formula unit", "methods_and_checks": ["DFT, from structures that the learned potential PET-MAD proposed. Each semilocal functional has its own relaxations, and any other method is a single point on those of r²SCAN+rVV10. Rock salt's cations are always quasi-random. The nearest checks against measurements follow, for r²SCAN+rVV10. The dopant's share past which rock salt is lower than wurtzite, against where it first appears in films: 33% off on 4 values (mark 25%). This missed our marks. It's 49% against 35 to 40% in AlScN, 37% against 58% in ZnMgO, and 19% against 30% in AlCrN."], "members": [{"member": "Mg", "r²SCAN+rVV10": 851.6, "r²SCAN": 906.9, "PBEsol": 822.0, "LDA": 840.1, "HSE06": 916.1}, {"member": "Zn", "r²SCAN+rVV10": 869.7, "r²SCAN": 925.2, "PBEsol": 840.6, "LDA": 860.0, "HSE06": 934.2}, {"member": "Be", "r²SCAN+rVV10": 877.5, "r²SCAN": 931.5, "PBEsol": 846.0, "LDA": 865.5, "HSE06": 939.7}], "agreement": {"margin": 2.0, "all methods": {"on_each_member's_sign": {"agree": 3, "disagree": 0}, "on_each_pair's_order": {"agree": 3, "disagree": 0}}, "r²SCAN against r²SCAN+rVV10": {"on_each_member's_sign": {"agree": 3, "disagree": 0}, "on_each_pair's_order": {"agree": 3, "disagree": 0}, "mean_difference": 54.9, "mean_absolute_difference_as_percent_of_the_mean_size": 6.3, "mean_absolute_difference_in_changes_between_members_as_percent_of_their_mean_size": 5.8}, "PBEsol against r²SCAN+rVV10": {"on_each_member's_sign": {"agree": 3, "disagree": 0}, "on_each_pair's_order": {"agree": 3, "disagree": 0}, "mean_difference": -30.1, "mean_absolute_difference_as_percent_of_the_mean_size": 3.5, "mean_absolute_difference_in_changes_between_members_as_percent_of_their_mean_size": 9.3}, "LDA against r²SCAN+rVV10": {"on_each_member's_sign": {"agree": 3, "disagree": 0}, "on_each_pair's_order": {"agree": 3, "disagree": 0}, "mean_difference": -11.1, "mean_absolute_difference_as_percent_of_the_mean_size": 1.3, "mean_absolute_difference_in_changes_between_members_as_percent_of_their_mean_size": 8.9}, "HSE06 against r²SCAN+rVV10": {"on_each_member's_sign": {"agree": 3, "disagree": 0}, "on_each_pair's_order": {"agree": 3, "disagree": 0}, "mean_difference": 63.7, "mean_absolute_difference_as_percent_of_the_mean_size": 7.4, "mean_absolute_difference_in_changes_between_members_as_percent_of_their_mean_size": 8.9}}}, {"quantity": "the wurtzite phase's gap, in eV", "methods_and_checks": ["DFT, from structures that the learned potential PET-MAD proposed. Each semilocal functional has its own relaxations, and any other method is a single point on those of r²SCAN+rVV10. The gap counts a defect's level. The nearest checks against measurements follow. The HSE06 gap, against AlScN, AlBN, AlYN and ZnMgO films: 12% off on 13 values (mark 10%); the changes are 39% off; 7 of 8 go the right way. This missed our marks."], "members": [{"member": "Mg", "r²SCAN+rVV10": 2.33, "r²SCAN": 2.33, "PBEsol": 1.85, "LDA": 2.08, "HSE06": 3.23}, {"member": "Zn", "r²SCAN+rVV10": 2.27, "r²SCAN": 2.27, "PBEsol": 1.8, "LDA": 2.03, "HSE06": 3.18}, {"member": "Be", "r²SCAN+rVV10": 2.39, "r²SCAN": 2.39, "PBEsol": 1.91, "LDA": 2.13, "HSE06": 3.29}], "agreement": {"margin": 0.03, "all methods": {"on_each_member's_sign": {"agree": 3, "disagree": 0}, "on_each_pair's_order": {"agree": 3, "disagree": 0}}, "r²SCAN against r²SCAN+rVV10": {"on_each_member's_sign": {"agree": 3, "disagree": 0}, "on_each_pair's_order": {"agree": 3, "disagree": 0}, "mean_difference": 0.0, "mean_absolute_difference_as_percent_of_the_mean_size": 0.0, "mean_absolute_difference_in_changes_between_members_as_percent_of_their_mean_size": 0.0}, "PBEsol against r²SCAN+rVV10": {"on_each_member's_sign": {"agree": 3, "disagree": 0}, "on_each_pair's_order": {"agree": 3, "disagree": 0}, "mean_difference": -0.477, "mean_absolute_difference_as_percent_of_the_mean_size": 20.5, "mean_absolute_difference_in_changes_between_members_as_percent_of_their_mean_size": 8.3}, "LDA against r²SCAN+rVV10": {"on_each_member's_sign": {"agree": 3, "disagree": 0}, "on_each_pair's_order": {"agree": 3, "disagree": 0}, "mean_difference": -0.25, "mean_absolute_difference_as_percent_of_the_mean_size": 10.7, "mean_absolute_difference_in_changes_between_members_as_percent_of_their_mean_size": 16.7}, "HSE06 against r²SCAN+rVV10": {"on_each_member's_sign": {"agree": 3, "disagree": 0}, "on_each_pair's_order": {"agree": 3, "disagree": 0}, "mean_difference": 0.903, "mean_absolute_difference_as_percent_of_the_mean_size": 38.8, "mean_absolute_difference_in_changes_between_members_as_percent_of_their_mean_size": 8.3}}}, {"quantity": "the barrier to uniform reversal by the layered hexagonal structure, in meV per formula unit", "methods_and_checks": ["DFT, from structures that the learned potential PET-MAD proposed. Each semilocal functional has its own relaxations, and any other method is a single point on those of r²SCAN+rVV10. A barrier is its top over the starting state, so it leaves out the larger climb from any lower structure on the way. Barriers have no measured values. The nearest checks against measurements follow, for r²SCAN+rVV10. The steepest slope of a uniform reversal's energy against its polarisation, in stress-free cells, against alloy films' coercive fields: 4.0 times as large on 9 values (mark 50%). This missed our marks. In clamped AlScN it's 6 times. Films switch by nuclei and moving walls. That slope's relative changes, against those of coercive fields: the changes are 39% off; 12 of 14 go the right way. This met our marks."], "members": [{"member": "Mg", "r²SCAN+rVV10": 467.9, "r²SCAN": 473.6, "PBEsol": 447.0, "LDA": 464.7, "HSE06": 468.5}, {"member": "Zn", "r²SCAN+rVV10": 476.6, "r²SCAN": 482.0, "PBEsol": 455.4, "LDA": 473.8, "HSE06": 476.6}, {"member": "Be", "r²SCAN+rVV10": 477.4, "r²SCAN": 482.1, "PBEsol": 455.2, "LDA": 473.6, "HSE06": 477.4}], "agreement": {"margin": 2.0, "all methods": {"on_each_member's_sign": {"agree": 3, "disagree": 0}, "on_each_pair's_order": {"agree": 2, "disagree": 0, "too_close_to_tell": 1}}, "r²SCAN against r²SCAN+rVV10": {"on_each_member's_sign": {"agree": 3, "disagree": 0}, "on_each_pair's_order": {"agree": 2, "disagree": 0, "too_close_to_tell": 1}, "mean_difference": 5.27, "mean_absolute_difference_as_percent_of_the_mean_size": 1.1, "mean_absolute_difference_in_changes_between_members_as_percent_of_their_mean_size": 10.5}, "PBEsol against r²SCAN+rVV10": {"on_each_member's_sign": {"agree": 3, "disagree": 0}, "on_each_pair's_order": {"agree": 2, "disagree": 0, "too_close_to_tell": 1}, "mean_difference": -21.4, "mean_absolute_difference_as_percent_of_the_mean_size": 4.5, "mean_absolute_difference_in_changes_between_members_as_percent_of_their_mean_size": 13.7}, "LDA against r²SCAN+rVV10": {"on_each_member's_sign": {"agree": 3, "disagree": 0}, "on_each_pair's_order": {"agree": 2, "disagree": 0, "too_close_to_tell": 1}, "mean_difference": -3.27, "mean_absolute_difference_as_percent_of_the_mean_size": 0.7, "mean_absolute_difference_in_changes_between_members_as_percent_of_their_mean_size": 10.5}, "HSE06 against r²SCAN+rVV10": {"on_each_member's_sign": {"agree": 3, "disagree": 0}, "on_each_pair's_order": {"agree": 2, "disagree": 0, "too_close_to_tell": 1}, "mean_difference": 0.2, "mean_absolute_difference_as_percent_of_the_mean_size": 0.0, "mean_absolute_difference_in_changes_between_members_as_percent_of_their_mean_size": 6.3}}}, {"quantity": "the barrier on the lowest free path found, in meV per formula unit", "methods_and_checks": ["DFT, from structures that the learned potential PET-MAD proposed. Each semilocal functional has its own relaxations, and any other method is a single point on those of r²SCAN+rVV10. A barrier is its top over the starting state, so it leaves out the larger climb from any lower structure on the way. On a free path the rows of atoms needn't reverse in step, so its barrier depends on the cell's size. The main method is r²SCAN+rVV10. The other methods have only the saddle that is highest in the main one. Barriers have no measured values. The nearest checks against measurements follow, for r²SCAN+rVV10. The steepest slope of a uniform reversal's energy against its polarisation, in stress-free cells, against alloy films' coercive fields: 4.0 times as large on 9 values (mark 50%). This missed our marks. In clamped AlScN it's 6 times. Films switch by nuclei and moving walls. That slope's relative changes, against those of coercive fields: the changes are 39% off; 12 of 14 go the right way. This met our marks."], "members": [{"member": "Mg", "r²SCAN+rVV10": 117.1, "r²SCAN": 111.2, "PBEsol": 110.0, "LDA": 117.3, "HSE06": 107.7}, {"member": "Zn", "r²SCAN+rVV10": 119.7, "r²SCAN": 113.3, "PBEsol": 112.1, "LDA": 120.1, "HSE06": 109.3}, {"member": "Be", "r²SCAN+rVV10": 119.3, "r²SCAN": 113.4, "PBEsol": 111.6, "LDA": 119.4, "HSE06": 110.1}], "agreement": {"margin": 2.0, "all methods": {"on_each_member's_sign": {"agree": 3, "disagree": 0}, "on_each_pair's_order": {"agree": 0, "disagree": 0, "too_close_to_tell": 3}}, "r²SCAN against r²SCAN+rVV10": {"on_each_member's_sign": {"agree": 3, "disagree": 0}, "on_each_pair's_order": {"agree": 2, "disagree": 0, "too_close_to_tell": 1}, "mean_difference": -6.07, "mean_absolute_difference_as_percent_of_the_mean_size": 5.1, "mean_absolute_difference_in_changes_between_members_as_percent_of_their_mean_size": null}, "PBEsol against r²SCAN+rVV10": {"on_each_member's_sign": {"agree": 3, "disagree": 0}, "on_each_pair's_order": {"agree": 1, "disagree": 0, "too_close_to_tell": 2}, "mean_difference": -7.47, "mean_absolute_difference_as_percent_of_the_mean_size": 6.3, "mean_absolute_difference_in_changes_between_members_as_percent_of_their_mean_size": null}, "LDA against r²SCAN+rVV10": {"on_each_member's_sign": {"agree": 3, "disagree": 0}, "on_each_pair's_order": {"agree": 2, "disagree": 0, "too_close_to_tell": 1}, "mean_difference": 0.233, "mean_absolute_difference_as_percent_of_the_mean_size": 0.2, "mean_absolute_difference_in_changes_between_members_as_percent_of_their_mean_size": null}, "HSE06 against r²SCAN+rVV10": {"on_each_member's_sign": {"agree": 3, "disagree": 0}, "on_each_pair's_order": {"agree": 1, "disagree": 0, "too_close_to_tell": 2}, "mean_difference": -9.67, "mean_absolute_difference_as_percent_of_the_mean_size": 8.1, "mean_absolute_difference_in_changes_between_members_as_percent_of_their_mean_size": null}}}, {"quantity": "the polarisation that reverses by the layered hexagonal structure, in μC/cm²", "methods_and_checks": ["DFT, from structures that the learned potential PET-MAD proposed. Each semilocal functional has its own relaxations, and any other method is a single point on those of r²SCAN+rVV10. The nearest checks against measurements follow, for r²SCAN+rVV10. The polarisation, against the remanent one of AlScN, AlBN, AlYN, AlGdN, GaScN and ZnMgO films: 7% off on 15 values (mark 10%); the changes are 37% off; 6 of 6 go the right way. This met our marks."], "members": [{"member": "Mg", "r²SCAN+rVV10": 132.5, "r²SCAN": 131.9, "PBEsol": 132.1, "LDA": 134.9}, {"member": "Zn", "r²SCAN+rVV10": 133.1, "r²SCAN": 132.4, "PBEsol": 132.6, "LDA": 135.5}, {"member": "Be", "r²SCAN+rVV10": 133.8, "r²SCAN": 133.1, "PBEsol": 133.4, "LDA": 136.2}], "agreement": {"margin": 0.3, "all methods": {"on_each_member's_sign": {"agree": 3, "disagree": 0}, "on_each_pair's_order": {"agree": 3, "disagree": 0}}, "r²SCAN against r²SCAN+rVV10": {"on_each_member's_sign": {"agree": 3, "disagree": 0}, "on_each_pair's_order": {"agree": 3, "disagree": 0}, "mean_difference": -0.667, "mean_absolute_difference_as_percent_of_the_mean_size": 0.5, "mean_absolute_difference_in_changes_between_members_as_percent_of_their_mean_size": 7.7}, "PBEsol against r²SCAN+rVV10": {"on_each_member's_sign": {"agree": 3, "disagree": 0}, "on_each_pair's_order": {"agree": 3, "disagree": 0}, "mean_difference": -0.433, "mean_absolute_difference_as_percent_of_the_mean_size": 0.3, "mean_absolute_difference_in_changes_between_members_as_percent_of_their_mean_size": 7.7}, "LDA against r²SCAN+rVV10": {"on_each_member's_sign": {"agree": 3, "disagree": 0}, "on_each_pair's_order": {"agree": 3, "disagree": 0}, "mean_difference": 2.4, "mean_absolute_difference_as_percent_of_the_mean_size": 1.8, "mean_absolute_difference_in_changes_between_members_as_percent_of_their_mean_size": 0.0}}}]}